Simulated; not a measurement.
{"formula": "BaAg2OsBr8", "space_group": "P-1", "property": "relaxed structure and formation energy", "method": {"name": "r²SCAN+rVV10", "program": "dft", "known_error": "On layered crystals in our tests, it missed measured formation enthalpies by 0.08 eV per atom and volumes by 1.9% on average. Its competing phases and elements may have used any of our builds. Put on one zero, their energies agreed within 0.13 meV per atom in nine of ten, but about one magnetic run in fifty ended in another state."}, "notes": ["The values with spin–orbit coupling rest on a further run, with no atom moved and the spins started along c. All the others leave it out.", "The hull is built from a list of measured and predicted phases of these elements, in the same method. Most of those were relaxed by a learned potential and then loosely by DFT, which in a few left the potential's cell as it was.", "In our tests the cohesive energies of 22 transition metals missed by 0.4 eV per atom on average, and a compound carries its elements' errors in proportion.", "A label such as Br1 counts that element's sites, in the structure's order.", "Our list of phases has no other structure of this formula, so none was compared.", "Its gap is called direct or indirect in the zone of the magnetic cell, which is twice as large as the crystal's primitive cell and folds its bands.", "Without a U, the gap in r²SCAN+rVV10 of a compound with moments on an open d shell can be several times too narrow.", "The magnetic orders were compared without spin–orbit coupling, which is strong on Os, and can change which is lowest.", "r²SCAN+rVV10 can choose the wrong magnetic order, or give one to a crystal that really has none."], "values": {"formation_energy_eV_per_atom": -0.825, "energy_above_hull_meV_per_atom": 50, "cohesive_energy_eV_per_atom": 3.24, "band_gap_eV": 0.36, "gap_is_direct": false, "least_direct_gap_eV": 0.39, "density_g_per_cm3": 5.7, "volume_Å3_per_atom": 28.69, "magnetic_order": "antiferromagnetic", "kind_of_order_is_decided_in_this_method": true, "net_moment_μB_per_formula_unit": 0.0, "formation_energy_with_spin_orbit_eV_per_atom": -0.828, "band_gap_with_spin_orbit_eV": 0.34, "dimensions_of_bonding": 2, "is_polar": false, "nearest_neighbours_Å": {"Os–Br": 2.45, "Ag–Br": 2.79, "Ba–Br": 3.22}, "neighbours": {"Ag": "6 Br at 2.79 to 3.10 Å [AgBr₆ octahedron, uneven bonds, angles 72 to 110°]", "Ba": "8 Br (6 at 3.22 to 3.26 and 2 at 4.07 Å) and 4 Ag (2 at 3.87 and 2 at 3.95 Å) [2 more Br at 4.34 Å]", "Os": "6 Br (2 at 2.45 and 4 at 2.51 Å) [OsBr₆ octahedron]", "Br1": "1 Os at 2.45 Å and 2 Ag at 2.94 and 3.10 Å", "Br2 and Br3": "1 Os at 2.51 Å, 1 Ag at 2.84 to 2.87 Å (Os–Br–Ag 98 to 101°) and 1 Ba at 3.25 to 3.26 Å", "Br4": "2 Ag at 2.79 Å (95° apart) and 2 Ba at 3.22 and 4.07 Å"}, "lowest_mixture_of_other_formulas": [{"formula": "OsBr4", "space_group": "Cmmm", "share_of_atoms": 0.417, "formation_energy_eV_per_atom": -0.218, "structure_is_by_analogy": true}, {"formula": "AgBr", "space_group": "Fm-3m", "share_of_atoms": 0.333, "formation_energy_eV_per_atom": -0.436, "structure_is_from": "the Materials Project"}, {"formula": "BaBr2", "space_group": "Pnma", "share_of_atoms": 0.25, "formation_energy_eV_per_atom": -2.556, "structure_is_from": "the Materials Project"}], "energy_above_that_mixture_meV_per_atom": 50}, "structure": {"cell": {"a": 6.193, "b": 6.652, "c": 8.912, "alpha": 90.05, "beta": 90.6, "gamma": 110.29}, "sites": [["Ag", "2i", 0.0123, 0.5108, 0.2307], ["Ba", "1a", 0, 0, 0], ["Os", "1b", 0, 0, 0.5], ["Br", "2i", 0.2277, 0.7642, 0.4978], ["Br", "2i", 0.2576, 0.2341, 0.3061], ["Br", "2i", 0.2612, 0.2319, 0.6979], ["Br", "2i", 0.3052, 0.6939, 0.994]], "relaxed_in": "r²SCAN+rVV10", "before_relaxation": {"source": "a calculated one from the Alexandria database", "space_group": "P-1", "cell": {"a": 6.634, "b": 7.016, "c": 8.897, "alpha": 91.64, "beta": 91.29, "gamma": 109.41}, "sites": [["Ag", "2i", 0.0198, 0.5147, 0.2306], ["Ba", "1a", 0, 0, 0], ["Os", "1b", 0, 0, 0.5], ["Br", "2i", 0.2078, 0.7645, 0.4805], ["Br", "2i", 0.2374, 0.229, 0.3146], ["Br", "2i", 0.2538, 0.2075, 0.7048], ["Br", "2i", 0.2763, 0.697, 0.9863]]}}, "notes_on_the_results": {"notes": ["DFT reaches this structure both by itself and after a learned potential has taken the relaxation's first steps. No distortion of lower symmetry was looked for, except any that an order of spins or orbitals brings, so the crystal may be unstable against one.", "Through its 6 Br, Ag shares edges with 2 Ag, 2 Ba and 2 Os, and corners with 2 Ba. Through its 8 Br, Ba shares edges with 4 Ag, 2 Ba and 2 Os, and corners with 4 Ag. Through its 6 Br, Os shares edges with 4 Ag and 2 Ba.", "The strongest bonds, judged by their lengths, form layers, and the shortest contact between those is Br–Br at 3.62 Å.", "The formation energy is relative to fcc Ag, bcc Ba, hcp Os and solid Br₂.", "Spin–orbit coupling changes the gap by at most a third, and on average narrows the direct gaps by under a third of the least one, so the bands are taken not to be inverted by it."]}, "run_times": {"relaxation_and_ground_state": ["The learned potential PET-MAD, first guess at the structure, which DFT may not use (12 atoms): 15 s on 4 vCPUs (AMD EPYC).", "r²SCAN+rVV10 single point, 21 runs: from 8 s (12 atoms, 60 k-points, light settings) to 53 s (12 atoms, 144 k-points, spin-polarised) on 16 vCPUs, summing to 10 min.", "r²SCAN+rVV10 relaxation, 8 runs (spin-polarised): from 13 s (12 atoms, 24 k-points, 7 steps) to 2.5 min (24 atoms, 32 k-points, 9 steps) on 16 vCPUs, summing to 8.7 min.", "r²SCAN+rVV10 single point with band energies, 4 runs (24 atoms, spin-polarised): from 18 s (24 k-points, bands at 12 k-points) to 3.1 min (60 k-points, bands at 45 k-points) on 16 vCPUs, summing to 6.6 min.", "r²SCAN+rVV10+SOC single point with band energies, 2 runs (24 atoms, 24 k-points): 1.9 min (with a search for the band edges over many further k-points) and 2.5 min (bands at 12 k-points) on 16 vCPUs (Intel Xeon).", "Together these used 8.0 vCPU-hours."]}}